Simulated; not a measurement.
{"step": "CH2NH2* → CHNH2* + H*", "face": "Al₃Ti(110)", "about": "Part of a network of reactions for the thermal atomic layer deposition of Al3Ti on itself. The slab was cut from the crystal at rev-vdW-DF2's lattice (a = 3.833, c = 8.610 Å), and is 8.1 Å thick, with its lowest 57% of atoms held and Al outermost. In rev-vdW-DF2 it had the lowest surface energy of 23 endings of 9 low-index faces that aren't polar, each in its smallest cell, at chemical potentials midway between those of the film's equilibria with its two neighbouring solids. In rev-vdW-DF2's tests of this slab with Cl, CO and an adatom, a finer k-mesh than the energies' moved an energy of adsorption by up to 0.03 eV (1.9%), a wider cell (where the site was the same) by 0.007 eV (0.5%), and more held layers by 0.07 eV (4.5%), where the percentages are of those energies' mean size.", "method": "Plane-wave PAW DFT in our DFT code. rev-vdW-DF2 made the structures and vibrations, from starts that learned potentials proposed, and r²SCAN+rVV10, optB88-vdW and RPBE are single points on those structures. optB88-vdW is close kin to rev-vdW-DF2, so their agreement shows little, and RPBE has no dispersion, so it binds large fragments too weakly. A star marks what is adsorbed. Each fragment is alone in its cell on a clean face, where a film that grows is crowded and rough. Energies are electronic, with no zero-point energy unless they say so. The slab is Al66Ti18, with its lowest 48 atoms held, in a cell of 1.40 nm² by 25 Å, with a dipole correction. Its k-mesh is 2×2 shifted for structures and 3×3 shifted for energies, which are extrapolated from a Gaussian smearing of 0.2 eV. Each energy had a search for lower electronic states. rev-vdW-DF2's also tested for a magnet, and the other methods have spin only where it found one. Wavenumbers are with the slab held still, so by the reduced mass the stretch of a bond to one of its atoms is too low, by up to about half where that atom is much the lighter. Reactants and products are each at their lowest found, and apart, from runs that aren't among those timed here. Atoms count as bonded within 1.22 times the sum of their covalent radii plus 0.1 Å, and hollows of different stacking aren't told apart.", "search": "The learned potential PET-MAD began 18 scans and 40 guesses with the bonds half made, and refined the lowest, which it also tried at 24 other places. Another learned potential climbed from 32 copies of the lowest tops. DFT tried 1 of the lowest paths, and a lower one may exist. Moves between sites and conformers are taken to be faster than the step. One calculator jumped between all these structures, which is the likely cause of any warning on its trajectory's energy.", "known_errors": ["Against 15 barriers of small molecules on Ru, Rh, Ir and NiAl, derived from measurements (three are those of functionals that match molecular beams, one of them RPBE), the mean absolute error was 0.41 eV (46% of the mean size) in rev-vdW-DF2, 0.50 (55%) in r²SCAN+rVV10, 0.35 (39%) in optB88-vdW and 0.16 (18%) in RPBE. On average rev-vdW-DF2 put the 7 from the gas 0.56 eV (77%) too low, the 5 splittings on the surface 0.29 eV (31%) too low and the 3 recombinations 0.28 eV (22%) too high. In rev-vdW-DF2, 29 differences between them of over 0.2 eV (0.87 on average) were 58% off, and 86% had the right sign. So rev-vdW-DF2 missed our pass mark (0.2 eV and 25%, with differences under 50% off and 85% right in sign). RPBE met it. Trends between faces are barely tested. No measured case had a halogen, a precursor or a large ligand, or was on Mo or a silicide.", "A random 162 steps were searched again on PET-MAD alone, about three times as hard and from another seed. In rev-vdW-DF2 its top was over 0.1 eV lower (about 14% of a typical barrier) in 24, and that much higher in 11. Only 10 of the lower ones were converged saddles that lead to the products, and those were at most 0.5 eV lower.", "As a test of the program alone, VASP made r²SCAN+rVV10 single points on the same structures for 1099 steps of smaller fragments without spin. Its barriers differed from our DFT code's by a mean 0.004 eV (0.6% of their mean size), and by at most 0.03."], "outcome": "The top is a saddle that was converged on DFT's forces, with a negative curvature along its mode. DFT relaxations from its two sides gave the structures before and after it. Those could stop at 0.05 eV/Å, so either may be a shelf and no true minimum.", "top_above_the_reactants_eV": {"rev-vdW-DF2": 1.0, "r²SCAN+rVV10": 1.06, "optB88-vdW": 1.06, "RPBE": 1.29, "range": "0.29 eV, 26% of their mean size (0.06 eV without RPBE)"}, "reaction_energy_eV": {"rev-vdW-DF2": 0.71, "r²SCAN+rVV10": 0.77, "optB88-vdW": 0.73, "RPBE": 1.03, "range": "0.32 eV, 40% of their mean size (0.06 eV without RPBE)", "signs": "agree"}, "rates": {"about": "By transition-state theory, at kT/h over the highest in free energy of the top and the two sides, with no tunnelling, diffusion or count of equivalent paths. Where two fragments meet, a constant is per site, and is to be multiplied by both coverages. The adsorbate's atoms vibrate harmonically on a rigid slab, with imaginary modes and those under 50 cm⁻¹ raised to that, which understates the entropy of what is loosely bound.", "°C": [200, 300, 400], "forward": {"rev-vdW-DF2_zero_point_change_to_the_top_eV": -0.19, "rev-vdW-DF2_prefactor_over_the_top_at_300_°C_per_s": "3.7e+12", "log10_rate_constant_per_s": {"rev-vdW-DF2": [3.9, 5.5, 6.6], "r²SCAN+rVV10": [3.3, 4.9, 6.1], "optB88-vdW": [3.3, 4.9, 6.1], "RPBE": [0.9, 3.0, 4.4], "range": [3.0, 2.5, 2.2], "range_without_RPBE": [0.6, 0.6, 0.5]}}, "backward": {"rev-vdW-DF2_zero_point_change_to_the_top_eV": -0.03, "rev-vdW-DF2_prefactor_over_the_top_at_300_°C_per_s": "7.9e+12", "log10_rate_constant_per_s": {"rev-vdW-DF2": [10.1, 10.6, 11.0], "r²SCAN+rVV10": [10.0, 10.6, 11.0], "optB88-vdW": [9.6, 10.2, 10.7], "RPBE": [10.4, 10.9, 11.2], "range": [0.8, 0.7, 0.5], "range_without_RPBE": [0.5, 0.4, 0.3]}}}, "in_rev-vdW-DF2": {"apart": {"CH2NH2*": "C to 1 Al; N to 1 Al", "CHNH2*": "C to 2 Al and 1 Ti; N to 1 Al", "H*": "H to 2 Al and 1 Ti"}, "along_the_path": {"before": {"eV_against_the_top_on_the_structures_mesh": -1.02, "parting_C1–H2_Å": 1.1, "bonded": "C to 1 Al; N to 1 Al"}, "top": {"eV_against_the_top_on_the_structures_mesh": 0.0, "parting_C1–H2_Å": 1.72, "bonded": "C to 2 Al and 1 Ti; H to 1 Al and 1 Ti; N to 1 Al"}, "after": {"eV_against_the_top_on_the_structures_mesh": -0.3, "parting_C1–H2_Å": 2.52, "bonded": "C to 2 Al and 1 Ti; H to 2 Al and 1 Ti; N to 1 Al"}}, "at_the_top": {"bonds_to_the_slab_Å": {"C1–Al(s)": [1.99, 2.52], "C1–Ti(s)": [2.43], "H2–Ti(s)": [1.86], "H2–Al(s)": [1.94], "N4–Al(s)": [1.98]}, "own_bonds_Å": {"C1–H3": 1.1, "C1–N4": 1.5, "N4–H5": 1.03, "N4–H6": 1.03}, "bader_charge_e": -1.71, "bader_charges_e": {"C1": -0.72, "H2": -0.51, "H3": 0.0, "N4": -1.21, "H5": 0.37, "H6": 0.35}, "work_function_eV": {"clean": 4.3, "with_it": 3.8}, "d_band_centre_of_the_bonded_atoms_when_clean_eV": 1.23, "largest_move_of_a_slab_atom_Å": 0.21, "wavenumbers_cm-1": "784i 146 215 294 404 464 530 655 864 900 1000 1104 1221 1381 1548 2932 3220 3348", "structure_Å": "C1 0.00 0.00 1.08; H2 0.77 -1.45 0.57; H3 -0.59 -0.60 1.78; N4 1.23 0.55 1.74; H5 1.02 1.17 2.53; H6 1.86 -0.20 2.08; Ti(s) 0.34 -0.91 -1.15; Al(s) 1.87 1.34 0.04; Al(s) -1.10 1.30 0.06; Al(s) 1.68 -3.06 -0.01"}}, "run_times": ["a search for a fragment's poses with the learned potential PET-MAD (90 atoms): 113 s on 16 vCPUs (AMD EPYC).", "a search for a step's saddles with the learned potential PET-MAD (90 atoms): 523 s on 16 vCPUs (AMD EPYC).", "rev-vdW-DF2 search for a saddle and its ends in our DFT code, with the learned potential PET-MAD choosing the steps (90 atoms): 433 s on 16 vCPUs (AMD EPYC).", "rev-vdW-DF2 relaxation of a slab in our DFT code (84 atoms): 22 s on 16 vCPUs (AMD EPYC).", "rev-vdW-DF2 single point on a slab in our DFT code, with a search for lower electronic states, 3 runs (84 to 90 atoms): 16 to 231 s each on 16 vCPUs (AMD EPYC).", "r²SCAN+rVV10 single point on a slab in our DFT code, with a search for lower electronic states, 2 runs (84 to 90 atoms): 87 to 121 s each on 16 vCPUs (AMD EPYC).", "optB88-vdW single point on a slab in our DFT code, with a search for lower electronic states, 2 runs (84 to 90 atoms): 23 to 46 s each on 16 vCPUs (AMD EPYC).", "RPBE single point on a slab in our DFT code, with a search for lower electronic states, 2 runs (84 to 90 atoms): 21 to 28 s each on 16 vCPUs (AMD EPYC).", "searches for saddles and their ends with a learned potential, and not DFT (90 atoms): 18 s on one shared H100.", "rev-vdW-DF2 force constants of an adsorbate by finite differences in our DFT code (90 atoms): 641 s on 16 vCPUs (AMD EPYC)."]}